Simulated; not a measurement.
{"formula": "CaPd4Zn2Ga", "space_group": "R-3m", "property": "optical response and colour of a metal", "method": {"name": "r²SCAN", "program": "dft", "known_error": "In our tests on 21 metals, its reflectance near 633 nm missed the measured one by 4 percentage points in the median, but by 19 to 28 in copper, TiN and AuAl₂, and in an earlier test by 38 in VN."}, "notes": ["The spectrum is that of independent particles, without local fields or spin–orbit coupling. The free electrons' damping isn't calculated, but taken as 0.1 eV. The transitions between bands are smeared by 0.1 eV, and their lifetimes, which would smooth peaks and dips, are left out.", "A reflectance is a flat surface's at normal incidence, and the colour is that of its mirror reflection in daylight. They and ε are means over polarisations. The film is free-standing and has that mean ε, and the sunlight is AM1.5G. The sphere is far smaller than the wavelength, and a value for a range is a mean over photon energy.", "The lowest plasmon is taken as the first energy at which ε₁ rises through zero with an ε₂ under 2, or under 5 if that zero is sharp. The strongest peak of energy loss can lie far higher. Over 8 eV ε₁ often grazes zero, so the plasmon can be many eV wide, and another zero could have counted. Its energy hasn't been tested against measurement."], "values": {"unscreened_plasma_energy_of_free_electrons_eV": 5.85, "least_unscreened_plasma_energy_over_polarisations_eV": 4.82, "polarisation_of_plasmon_and_onset": "across c", "lowest_plasmon_eV": 10.94, "interband_onset_eV": null, "reflectance_percent": {"450 nm": 47, "550 nm": 56, "633 nm": 65, "650 nm": 66}, "permittivity_at_633_nm": {"ε1": -7.7, "ε2": 10}, "interband_ε2": {"0.5 eV": 71, "0.75 eV": 42, "1 eV": 18, "1.25 eV": 10, "1.5 eV": 10, "2 eV": 9.4, "3 eV": 7.0, "5 eV": 5.5}, "plasmonic_quality_−ε1/ε2_at_633_nm": 0.75, "colour_CIELAB": {"L*": 80, "a*": 4, "b*": 10, "C*": 10}, "sunlight_absorbed_by_an_opaque_piece_percent": 32, "daylight_through_a_10_nm_film_percent": 40, "width_of_hyperbolic_range_eV": 0.0, "absorption_of_a_small_sphere_in_water_um2_per_um3": {"400 to 700 nm": 30, "700 to 1350 nm": 4.9}, "mean_interband_ε2_from_800_to_2500_nm": 26}, "structure": {"cell": {"a": 4.319, "c": 24.654}, "sites": [["Ca", "3a", 0, 0, 0], ["Pd", "6c", 0, 0, 0.1312], ["Pd", "6c", 0, 0, 0.4012], ["Zn", "6c", 0, 0, 0.2434], ["Ga", "3b", 0, 0, 0.5]], "relaxed_in": "r²SCAN", "starting_structure": "a calculated one from the Alexandria database"}, "ground_state": {"method": "r²SCAN", "program": "dft", "energy_above_hull_meV_per_atom": 109, "magnetic_order": "none"}, "notes_on_the_results": {"notes": ["The free electrons' plasma energy is 5.85 eV (6.3 across c and 4.8 along c). The plasmon is given for light polarised across c, where the crystal conducts best. That polarisation's ε₁ first rises through zero at 3.49 eV, but with an ε₂ of 5.9 that is too damped to count as a plasmon. The lowest zero that is sharp, or has little loss, is the plasmon at 10.94 eV.", "Up to 8 eV, the mean ε₂ of the transitions between bands has a local peak of 7.8 at 4.0 eV. For light polarised across c, the ε₂ of the transitions between bands is already over 1 at 0.3 eV, the lowest energy that is looked at, so no onset is given. A clear window, in which it stays under 1 just above the plasmon, is looked for only where the plasmon lies under 5 eV.", "At 633 nm, by axis, ε is −9.4 + 7.4i across c and −4.1 + 16i along c. Depending on the polarisation, it reflects 70% across c and 55% along c, a contrast of 15 points.", "The absorption of a small sphere of it in water has no strong, clear peak between 0.5 and 5 eV, but rises to 75 μm² per μm³ by 5 eV. The sphere's plasmon needs ε₁ near −3.5 and a small ε₂.", "From 4.20 eV to 5.15 eV, ε₁ is negative for one polarisation and positive for another, and that is the widest of several such stretches. But to count as hyperbolic it has to be larger in size than ε₂ in both, and no such range is 0.05 eV wide. Within that stretch it comes nearest at 4.40 eV, where ε is −1.1 + 6.4i across c and 0.48 + 5.3i along c."]}, "run_times": {"this_property": ["r²SCAN single point with independent-particle optics (8 atoms, 500 k-points, 126 bands, k·p interpolation between the k-points): 94 s on 4 vCPUs (AMD EPYC)."]}}